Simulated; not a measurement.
{"formula": "Pd5PtIn6", "space_group": "Cmmm", "property": "relaxed structure and formation energy", "method": {"name": "r²SCAN", "program": "dft", "known_error": "On alloys and other crystals with few anions or none in our tests, it missed measured formation enthalpies by 0.05 eV per atom and volumes by 1.5% on average. Its competing phases and elements may have used any of our builds. Put on one zero, their energies agreed within 0.13 meV per atom in nine of ten, but about one magnetic run in fifty ended in another state."}, "notes": ["A learned potential took the relaxation's first steps, and DFT finished it. No distortion of lower symmetry was looked for, except any that an order of spins or orbitals brings, so the crystal may be unstable against one.", "The values with spin–orbit coupling rest on a further run, with no atom moved. All the others leave it out.", "The hull is built from a list of measured and predicted phases of these elements, in the same method. Most of those were relaxed by a learned potential and then loosely by DFT, which in a few left the potential's cell as it was.", "In our tests the cohesive energies of 22 transition metals missed by 0.4 eV per atom on average, and a compound carries its elements' errors in proportion.", "The states at the Fermi level are averaged over about 0.1 eV.", "A label such as Pd1 counts that element's sites, in the structure's order.", "The formation energy is relative to fcc Pd (ferromagnetic in r²SCAN, unlike the real metal; the moments lower that metal by about 10 meV per Pd atom), fcc Pt and tetragonal In.", "Our list of phases has no other structure of this formula, so none was compared."], "values": {"formation_energy_eV_per_atom": -0.558, "energy_above_hull_meV_per_atom": 31, "cohesive_energy_eV_per_atom": 3.94, "band_gap_eV": 0.0, "states_at_fermi_level_per_eV_per_atom": 0.29, "unenhanced_sommerfeld_coefficient_mJ_per_K2_per_mol_of_atoms": 0.68, "density_g_per_cm3": 11.2, "volume_Å3_per_atom": 17.49, "magnetic_order": "none", "formation_energy_with_spin_orbit_eV_per_atom": -0.548, "band_gap_with_spin_orbit_eV": 0.0, "states_at_fermi_level_with_spin_orbit_per_eV_per_atom": 0.29, "dimensions_of_bonding": 3, "is_polar": false, "nearest_neighbours_Å": {"Pd–In": 2.79, "Pt–In": 2.83}, "neighbours": {"Pd1": "8 In (4 at 2.82 and 4 at 2.84 Å), 2 Pt at 3.26 Å and 4 Pd at 3.26 Å", "Pd2": "8 In (6 at 2.83 and 2 at 2.85 Å) and 6 Pd (4 at 3.26 and 2 at 3.30 Å)", "Pd3": "8 In (2 at 2.79, 4 at 2.84 and 2 at 2.87 Å), 4 Pd (2 at 3.19 and 2 at 3.26 Å) and 2 Pt at 3.32 Å", "Pt": "8 In at 2.83 Å and 6 Pd (2 at 3.26 and 4 at 3.32 Å)", "In1": "2 Pt at 2.83 Å, 6 Pd (2 at 2.83, 2 at 2.84 and 2 at 2.87 Å) and 6 In (1 at 3.24, 4 at 3.27 and 1 at 3.29 Å)", "In2": "7 Pd at 2.79 to 2.85 Å, 1 Pt at 2.83 Å and 6 In (1 at 3.25, 2 at 3.27 and 3 at 3.28 Å)"}, "lowest_mixture_of_other_formulas": [{"formula": "Pd13In9", "space_group": "P-3m1", "share_of_atoms": 0.611, "formation_energy_eV_per_atom": -0.588, "structure_is_by_analogy": true}, {"formula": "PtIn2", "space_group": "Fm-3m", "share_of_atoms": 0.25, "formation_energy_eV_per_atom": -0.608, "structure_is_from": "the Materials Project"}, {"formula": "Pd2In3", "space_group": "P-3m1", "share_of_atoms": 0.139, "formation_energy_eV_per_atom": -0.556, "structure_is_from": "the Materials Project"}], "energy_above_that_mixture_meV_per_atom": 31}, "structure": {"cell": {"a": 4.63, "b": 13.896, "c": 6.524}, "sites": [["Pd", "2a", 0, 0, 0], ["Pd", "4i", 0, 0.3345, 0], ["Pd", "4j", 0, 0.329, 0.5], ["Pt", "2d", 0, 0, 0.5], ["In", "4l", 0, 0.5, 0.2518], ["In", "8n", 0, 0.1662, 0.249]], "relaxed_in": "r²SCAN", "before_relaxation": {"source": "a calculated one from the Alexandria database", "space_group": "Cmmm", "cell": {"a": 4.657, "b": 14.021, "c": 6.622}, "sites": [["Pd", "2a", 0, 0, 0], ["Pd", "4i", 0, 0.3346, 0], ["Pd", "4j", 0, 0.3292, 0.5], ["Pt", "2d", 0, 0, 0.5], ["In", "4l", 0, 0.5, 0.252], ["In", "8n", 0, 0.1662, 0.2487]]}}, "notes_on_the_results": {"notes": ["The relaxed crystal is itself among the listed phases, one from Alexandria.", "No lower state came from starting with parallel spins."]}, "run_times": {"relaxation_and_ground_state": ["The learned potential PET-MAD, first guess at the structure, which DFT may not use (12 atoms): 11 s on 4 vCPUs (Intel Xeon).", "r²SCAN single point, 4 runs (12 atoms): from 10 s (160 k-points, light settings) to 21 s (160 k-points, spin-polarised, light settings) on 4 vCPUs (AMD EPYC), summing to 64 s.", "r²SCAN single point (12 atoms, 432 k-points): 9 s on 16 vCPUs (AMD EPYC).", "r²SCAN relaxation, 2 runs (12 atoms, 5 steps): 13 s (200 k-points) and 17 s (432 k-points) on 16 vCPUs (AMD EPYC).", "r²SCAN single point with band energies (12 atoms, 192 k-points, bands at 188 k-points): 13 s on 16 vCPUs (AMD EPYC).", "r²SCAN single point with density of states (12 atoms, 135 k-points, 1,080-point k-mesh for the density of states): 12 s on 16 vCPUs (AMD EPYC).", "r²SCAN+SOC single point with density of states (12 atoms, 135 k-points, 1,080-point k-mesh for the density of states): 57 s on 16 vCPUs (AMD EPYC).", "Together these used 37 vCPU-minutes."]}}